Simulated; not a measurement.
{"formula": "Tl4Cd3F10", "space_group": "I4/mmm", "property": "band gap", "method": {"name": "HSE06, without phonons or spin–orbit coupling, but for the values that name the coupling", "program": "dft", "known_error": "In our tests on ten halides of Tl or Pb, HSE06 without spin–orbit coupling missed the measured gap by 0.3 eV on average, either way."}, "notes": ["HSE06's band edges were sought on its k-mesh, at points where the ground state's bands lie at or near their edges, and where its own levels pointed to a narrower gap. So a place that symmetry doesn't fix is usually taken from those bands, and is only rough.", "The change that spin–orbit coupling makes to the gap is from HSE06 made self-consistent with it.", "In our tests on five halides of Tl or Pb, HSE06's gap with the coupling was 0.4 to 1.0 eV narrower than the measured one.", "Coordinates of k are in the reciprocal axes of the conventional cell."], "values": {"band_gap_eV": 5.01, "gap_type": "direct", "valence_top_at": "near k = (0.48, 0, 0.87)", "conduction_bottom_at": "near k = (0.48, 0, 0.87)", "least_direct_gap_eV": 5.01, "band_gap_with_spin_orbit_eV": 4.84, "least_direct_gap_with_spin_orbit_eV": 4.84}, "structure": {"cell": {"a": 4.41, "c": 31.188}, "sites": [["Tl", "4e", 0, 0, 0.2957], ["Tl", "4e", 0, 0, 0.4304], ["Cd", "2a", 0, 0, 0], ["Cd", "4e", 0, 0, 0.1418], ["F", "4c", 0, 0.5, 0], ["F", "4e", 0, 0, 0.0707], ["F", "4e", 0, 0, 0.2126], ["F", "8g", 0, 0.5, 0.1395]], "relaxed_in": "r²SCAN", "starting_structure": "a calculated one from the Alexandria database"}, "ground_state": {"method": "r²SCAN", "program": "dft", "energy_above_hull_meV_per_atom": 15, "band_gap_eV": 4.16, "band_gap_with_spin_orbit_eV": 3.99, "magnetic_order": "none"}, "run_times": {"this_property": ["HSE06 single point with band energies, 2 runs (17 atoms, 25 k-points): 12 s (bands at 2 k-points) and 29 s (bands at 5 k-points) on 16 vCPUs.", "HSE06+SOC single point with band energies (17 atoms, 25 k-points, bands at 2 k-points): 2.9 min on 32 vCPUs (Intel Xeon).", "Together these used 1.7 vCPU-hours."]}}